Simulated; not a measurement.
{"formula": "SrPdZn6", "space_group": "P4/mmm", "property": "Bader charges", "method": {"name": "r²SCAN, with Bader's analysis of the density", "program": "our DFT code", "known_error": "In our tests on over 100 crystals, our DFT code's and VASP's mean charges of an element differed by 0.01 e in the median, and by about 0.3 e at most, in perchlorates, where our DFT code's match a calculation with all the electrons."}, "notes": ["Sites are numbered by element in the order of the structure's list, and are given only where an element's atoms differ by 0.05 e or more.", "A Bader charge is not an oxidation state: in a salt it's usually smaller, and in an alloy it also counts how the atoms share the space.", "Our own script averages the atoms' charges, and gives any maximum of the density on a bond between two like atoms of a non-metal or metalloid to those atoms.", "Electrons between the atoms, as in an electride, count as an atom's unless the density has a maximum there."], "values": {"mean_charges_e": {"Sr": 1.37, "Pd": -0.8, "Zn": -0.09}, "charges_of_unlike_sites_e": {"Zn1": -0.41, "Zn2": 0.06}, "mean_basin_volumes_Å3": {"Sr": 19.3, "Pd": 20.6, "Zn": 18.5}}, "structure": {"cell": {"a": 4.363, "c": 7.917}, "sites": [["Sr", "1a", 0, 0, 0], ["Pd", "1b", 0, 0, 0.5], ["Zn", "2h", 0.5, 0.5, 0.1593], ["Zn", "4i", 0, 0.5, 0.3313]], "relaxed_in": "r²SCAN", "starting_structure": "a calculated one from the Alexandria database"}, "ground_state": {"method": "r²SCAN", "program": "our DFT code", "energy_above_hull_meV_per_atom": 117, "magnetic_order": "none"}, "run_times": {"this_property": ["Our DFT code, r²SCAN single point with Bader charges (8 atoms, 576 k-points): 35 s on 4 vCPUs (Intel Xeon)."]}}